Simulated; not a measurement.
{"formula": "Ba3Ir2Zn", "space_group": "P2_1/c", "property": "Mössbauer parameters", "of": {"nucleus": "193Ir"}, "method": {"name": "r²SCAN", "program": "dft", "known_error": "These runs use's own PAW data, which differ from the ground state's."}, "notes": ["Spin–orbit coupling is left out, which can move the gradients at and beside Ir. In our tests it moved some heavy elements' by next to nothing, and Bi's in Bi₂Se₃ by over half."], "values": {"sites": {"Ir1": {"isomer_shift_mm_per_s": 1.79, "quadrupole_splitting_mm_per_s": 2.75, "Vzz_1e21_V_per_m2": 16.3, "asymmetry": 0.77, "Vzz_axis": "at 82° to its shortest bond (to Zn)"}, "Ir2": {"isomer_shift_mm_per_s": 1.99, "quadrupole_splitting_mm_per_s": -3.88, "Vzz_1e21_V_per_m2": -25.1, "asymmetry": 0.13, "Vzz_axis": "at 13° to its shortest bond (to Zn)"}}, "mean_isomer_shift_mm_per_s": 1.89}, "structure": {"cell": {"a": 6.467, "b": 12.219, "c": 10.033, "beta": 108.18}, "sites": [["Ba", "4e", 0.1801, 0.2289, 0.3433], ["Ba", "4e", 0.2163, 0.5892, 0.9681], ["Ba", "4e", 0.2891, 0.5393, 0.5922], ["Ir", "4e", 0.2099, 0.5161, 0.2625], ["Ir", "4e", 0.3708, 0.1409, 0.6594], ["Zn", "4e", 0.3959, 0.6954, 0.3174]], "relaxed_in": "r²SCAN", "starting_structure": "a calculated one from the Alexandria database"}, "ground_state": {"method": "r²SCAN", "program": "dft", "energy_above_hull_meV_per_atom": 47, "magnetic_order": "none"}, "notes_on_the_results": {"notes": ["The parameters are for atoms at rest. Velocities are for the γ ray of 73 keV. The splitting has the sign of eQVzz, for the ground level's tabulated quadrupole moment Q of +751 mb (Stone, IAEA, INDC(NDS)-0833, 2021). A site's number counts its element's sites in the structure's order.", "By Löwdin's projections in the DFT code, Ir1's d orbitals hold 8.29 electrons, and dxy + dx²−y² − (dxz + dyz)/2 − dz² is −0.11, with z along the axis of Vzz; Ir2's d orbitals hold 8.27 electrons, and dxy + dx²−y² − (dxz + dyz)/2 − dz² is +0.21, with z along the axis of Vzz. These counts move charge from anions to cations, so they compare only between sites with like neighbours, and to about 0.03 electron. A positive imbalance makes Vzz more positive, but uneven p orbitals, which aren't counted, often outweigh it.", "The isomer shift is against Ir metal, from the density at the nucleus by a straight line that is fitted to the measured shifts of 7 sites. So few sites make the known error itself unsure, and five of them are complex ions, which we calculated in salts of our own choice."]}, "run_times": {"this_property": ["r²SCAN single point with electric field gradients (24 atoms, 264 k-points): 3.5 min on 16 vCPUs (Intel Xeon).", "r²SCAN single point with electric field gradients on a coarser k-mesh as a check (24 atoms, 144 k-points): 48 s on 16 vCPUs (Intel Xeon).", "r²SCAN single point (24 atoms, 144 k-points): 2.8 min on 16 vCPUs (Intel Xeon).", "Together these used 1.9 vCPU-hours."]}}